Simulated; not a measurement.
{"formula": "ThB4", "space_group": "P4/mbm", "property": "relaxed structure and formation energy", "method": {"name": "r²SCAN", "program": "our DFT code", "known_error": "On alloys and other crystals with few anions or none in our tests, it missed measured formation enthalpies by 0.05 eV per atom and volumes by 1.5% on average. Its competing phases and elements may have used one too. Put on one zero, their energies agreed within 0.13 meV per atom in nine of ten, but about one magnetic run in fifty ended in another state."}, "notes": ["A learned potential took the relaxation's first steps, and DFT finished it. No distortion of lower symmetry was looked for, except any that an order of spins or orbitals brings, so the crystal may be unstable against one.", "The values with spin–orbit coupling rest on a further run, with no atom moved. All the others leave it out. In our tests on ThN and ThTe, the coupling raised the formation energy by 0.01 eV per atom in our DFT code, but by 0.06 and 0.03 in VASP.", "The hull is built from a list of measured and predicted phases of these elements, in the same method. Most of those were relaxed by a learned potential and then loosely by DFT, which in a few left the potential's cell as it was.", "In our tests the cohesive energies of Th to Cm missed by up to 1 eV per atom.", "The states at the Fermi level are averaged over about 0.1 eV.", "A label such as B1 counts that element's sites, in the structure's order.", "The formation energy is relative to fcc Th and α-rhombohedral B.", "Our list of phases has no other structure of this formula, so none was compared.", "Thorium has no stable isotope, so this crystal is radioactive."], "structure": {"cell": {"a": 7.26, "c": 4.122}, "sites": [["Th", "4g", 0.1853, 0.6853, 0], ["B", "4e", 0, 0, 0.2009], ["B", "4h", 0.4098, 0.9098, 0.5], ["B", "8j", 0.039, 0.1745, 0.5]], "relaxed_in": "r²SCAN", "before_relaxation": {"source": "a measured one from the Crystallography Open Database", "space_group": "P4/mbm", "cell": {"a": 7.256, "c": 4.113}, "sites": [["Th", "4g", 0.187, 0.687, 0], ["B", "4e", 0, 0, 0.212], ["B", "4h", 0.413, 0.913, 0.5], ["B", "8j", 0.042, 0.17, 0.5]]}}, "values": {"formation_energy_eV_per_atom": -0.652, "energy_above_hull_meV_per_atom": 0, "cohesive_energy_eV_per_atom": 6.79, "band_gap_eV": 0.0, "states_at_fermi_level_per_eV_per_atom": 0.21, "unenhanced_sommerfeld_coefficient_mJ_per_K2_per_mol_of_atoms": 0.49, "density_g_per_cm3": 8.42, "volume_Å3_per_atom": 10.86, "magnetic_order": "none", "formation_energy_with_spin_orbit_eV_per_atom": -0.646, "band_gap_with_spin_orbit_eV": 0.0, "states_at_fermi_level_with_spin_orbit_per_eV_per_atom": 0.2, "dimensions_of_bonding": 3, "is_polar": false, "nearest_neighbours_Å": {"B–B": 1.66, "Th–B": 2.78}, "neighbours": {"Th": "18 B at 2.78 to 3.09 Å and 5 Th (4 at 3.75 and 1 at 3.81 Å)", "B1": "5 B (1 at 1.66 and 4 at 1.79 Å) and 4 Th at 2.78 Å", "B2": "3 B (2 at 1.75 and 1 at 1.85 Å) and 6 Th (4 at 2.95 and 2 at 3.09 Å)", "B3": "5 B (1 at 1.75, 2 at 1.79 and 2 at 1.84 Å) and 4 Th (2 at 2.82 and 2 at 2.87 Å)"}, "lowest_mixture_of_other_formulas": [{"formula": "ThB6", "space_group": "Pm-3m", "share_of_atoms": 0.7, "formation_energy_eV_per_atom": -0.528, "structure_is_from": "the Materials Project"}, {"formula": "ThB2", "space_group": "P6/mmm", "share_of_atoms": 0.3, "formation_energy_eV_per_atom": -0.483, "structure_is_by_analogy": true}], "energy_above_that_mixture_meV_per_atom": -137}, "measured": ["Measured at an unlisted temperature: a = 7.256 Å and c = 4.113 Å (Zalkin and Templeton, Acta Crystallographica, 1953; COD 2310107). The relaxed volume is 0.3% larger. In the measured cell, the relaxed fractional coordinates put every atom within 0.05 Å of its measured place.", "Measured: cohesive energy 6.38 eV per atom (tetragonal, atomization energy from thermochemical data at 298 K).", "Measured: density 8.45 g/cm³ (ThB4 type, theoretical, from lattice).", "Measured: density 8.45 g/cm³ (tetragonal, theoretical density).", "Measured: formation enthalpy -52 kcal/mol (tetragonal, D1e type, 298 K).", "Measured: formation enthalpy -217.6 kJ/mol (tetragonal, 298 K).", "Measured: formation enthalpy -218 kJ/mol.", "Measured: volume 10.83 Å³/atom (diffraction)."], "notes_on_the_results": {"notes": ["The relaxed crystal is itself among the listed phases, one from the Materials Project, and the Materials Project or the COD lists a sample in its space group.", "No moments survive from a start with parallel spins.", "Its electrons could fill whole bands, but these overlap the next by at least 1.44 eV."]}, "run_times": {"relaxation_and_ground_state": ["Our DFT code, r²SCAN single point, 3 runs (20 atoms): from 8 s (160 k-points, light settings) to 16 s (160 k-points, spin-polarised, light settings) on 4 vCPUs (AMD EPYC), summing to 37 s.", "Our DFT code, r²SCAN single point (20 atoms, 400 k-points): 8 s on 16 vCPUs (AMD EPYC).", "Our DFT code, r²SCAN relaxation, 2 runs (20 atoms): 7 s (180 k-points, 6 steps) and 11 s (400 k-points, 4 steps) on 16 vCPUs (AMD EPYC).", "Our DFT code, r²SCAN single point with band energies (20 atoms, 192 k-points, bands at 128 k-points): 13 s on 16 vCPUs (AMD EPYC).", "Our DFT code, r²SCAN single point with density of states (20 atoms, 108 k-points, 864-point k-mesh for the density of states): 6 s on 16 vCPUs (AMD EPYC).", "Our DFT code, r²SCAN+SOC single point with density of states (20 atoms, 108 k-points, 864-point k-mesh for the density of states): 28 s on 16 vCPUs (AMD EPYC).", "Together these used 22 vCPU-minutes."]}}